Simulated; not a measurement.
{"formula": "PdGa3", "space_group": "Cmcm", "property": "plasma frequency and Fermi velocity", "method": {"name": "r²SCAN", "program": "The DFT code and BoltzTraP2 26.3.1", "known_error": "In our tests on 28 metals, its plasma frequencies missed the measured ones by 13% in the median and were mostly too high, most of all in the magnets Fe and FeSn, at 1.7 and 2.6 times the measured."}, "notes": ["BoltzTraP2 interpolated the bands from 276 irreducible k-points. The sums over the Fermi surface are at 300 K, without spin–orbit coupling. The plasma frequency is Drude's, unscreened. All electrons are taken to have one mean free path λ, which isn't calculated. Correlations that make electrons heavier are left out."], "values": {"plasma_frequency_eV": 5.78, "rms_fermi_velocity_1e5_m_per_s": 9.51, "resistivity_times_mean_free_path_1e-16_ohm_m2": 14.5, "lowest_plasma_frequency_eV": 5.13, "highest_plasma_frequency_eV": 6.83, "resistivity_times_mean_free_path_along_best_axis_1e-16_ohm_m2": 10.5, "resistivity_times_mean_free_path_along_worst_axis_1e-16_ohm_m2": 18.0}, "structure": {"cell": {"a": 3.763, "b": 8.742, "c": 8.091}, "sites": [["Pd", "4c", 0, 0.2062, 0.25], ["Ga", "4c", 0, 0.9184, 0.25], ["Ga", "8f", 0, 0.3604, 0.537]], "relaxed_in": "r²SCAN", "starting_structure": "a calculated one from the Alexandria database"}, "ground_state": {"method": "r²SCAN", "program": "dft", "energy_above_hull_meV_per_atom": 31, "magnetic_order": "none"}, "notes_on_the_results": {"notes": ["The plasma frequency is 6.83 eV along a, 5.22 along c and 5.13 along b, with a root mean square of 5.78. On their own k-mesh, these sums have 0.24 states per eV and atom at the Fermi level.", "The resistivity times λ is 10.5 × 10⁻¹⁶ Ω m² along a, 17.7 along c and 18.0 along b, with a harmonic mean of 14.5."]}, "run_times": {"this_property": ["r²SCAN single point with band energies (8 atoms, 384 k-points, bands at 118 k-points): 22 s on 4 vCPUs (AMD EPYC).", "r²SCAN single point with band energies, 2 runs (8 atoms, 384 k-points): 11 s (bands at 276 k-points) and 12 s (bands at 320 k-points) on 16 vCPUs (AMD EPYC).", "BoltzTraP2, band interpolation and Boltzmann transport, 2 runs (8 atoms, 6 bands): 12 s (276 irreducible k-points) and 13 s (118 irreducible k-points) on 4 vCPUs (AMD EPYC).", "Together these used 9.3 vCPU-minutes."]}}